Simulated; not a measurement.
{"formula": "Ni2P2Se3S3", "space_group": "P1", "property": "lattice thermal conductivity", "of": {"temperature_K": 300}, "method": {"name": "the phonons' Boltzmann equation with three-phonon, four-phonon and isotope scattering but none by spins, and wave-like tunnelling between branches, on forces from r²SCAN+rVV10", "program": "The DFT code, phono3py 4.13 and FourPhonon 1.3, with our own scripts for the force constants", "known_error": "In our test of r²SCAN+rVV10 near 300 K on 14 crystals of layers or chains, and none of molecules, it was typically a factor of 1.4 from the measured value, and mostly too high. None of those was a metal or a magnet, or held hydrogen."}, "notes": ["Se and S are ordered here on sites with like surroundings, over which a real sample may mix them at random. The conductivity is the ordered model's. Scattering by disorder is left out, so the disordered alloy's may be several times lower, above all where it mixes unlike masses.", "The conductivity is a mean over directions, for the perfect lattice as it is at 0 K, whether or not that survives to this temperature.", "The force constants were fitted to the forces in 142 randomly displaced supercells, with Born charges found by perturbation theory with PBEsol+U, on the crystal as relaxed in that, with a U of 6.2 eV on Ni.", "Across weak bonds the value is the least sure: in three layered crystals, other random supercells moved it by 11 to 24%, and the ratio of the best direction to the worst by up to 37%.", "The forces are those of the antiferromagnetic state that was calculated, at 0 K. Heat that the spins carry is left out, and so is their scattering of phonons. That scattering would lower the lattice's part, above all where the spins are disordered. In our test at 300 K, MnF₂, MnO and MnTe, and NiO and Fe₂O₃ with a U, came out at 0.7 to 1.4 times their measured conductivities, but Cr₂O₃ at 3.4 times.", "The strongest bonds set the cubic forces' share, which says little of a loosely held atom.", "The carriers' medians are weighted by the heat that each mode carries, and that of the free path needn't be the product of the other two. These medians follow whichever modes still carry the heat, so more scattering can raise them.", "The carriers' speed along a direction is only its part that way, and the figures that name no direction are of the mean.", "Branches are counted from the lowest at each wavevector.", "The phonons' mesh has 1,089 wavevectors, and a listed mode's share of the heat is that of all its equivalent wavevectors together. The modes nearest Γ also stand for the longer waves that the mesh misses, so their shares, and those of the lowest frequencies, depend on the mesh.", "Tunnelling between branches is in the conductivity, and is left out of the shares of the heat and of the medians.", "The grains' walls are taken to scatter every phonon. The values by axis within one grain include tunnelling.", "An element's sites are numbered in the order in which the structure lists them.", "The heat capacity and the diffusivity too are the vibrations' alone.", "Wavevectors q are in the reciprocal axes of the conventional cell.", "The remaining notes are on the crystal's structure and ground state.", "Without a U, the gap in r²SCAN+rVV10 of a compound with moments on an open d shell can be several times too narrow.", "r²SCAN+rVV10 can choose the wrong magnetic order, or give one to a crystal that really has none."], "structure": {"cell": {"a": 5.939, "b": 5.971, "c": 6.772, "alpha": 81.47, "beta": 73.55, "gamma": 60.52}, "sites": [["Ni", "1a", 0, 0, 0], ["Ni", "1a", 0.3332, 0.3441, 0.0014], ["P", "1a", 0.6251, 0.6572, 0.1618], ["P", "1a", 0.7108, 0.6722, 0.827], ["Se", "1a", 0.0968, 0.3228, 0.7473], ["Se", "1a", 0.2447, 0.0108, 0.2477], ["Se", "1a", 0.7422, 0.0269, 0.7486], ["S", "1a", 0.3914, 0.6734, 0.7688], ["S", "1a", 0.5988, 0.3244, 0.2279], ["S", "1a", 0.9367, 0.664, 0.2277]], "relaxed_in": "r²SCAN+rVV10", "starting_structure": "a calculated one from the Alexandria database"}, "values": {"conductivity_W_per_m_K": 6.8, "conductivity_by_axis_W_per_m_K": {"a": 9.6, "b": 9.2, "c": 2.3}, "principal_conductivities_W_per_m_K": [1.7, 9.1, 9.6], "isotopically_pure_conductivity_W_per_m_K": 6.8, "conductivity_in_100_nm_grains_W_per_m_K": 3.6, "conductivity_by_axis_within_one_100_nm_grain_W_per_m_K": {"a": 5.2, "b": 5.0, "c": 1.1}, "frequency_below_which_heat_is_carried_in_100_nm_grains_cm-1": {"50%": 57, "90%": 90}, "percent_of_heat_by_the_lowest_three_branches_in_100_nm_grains": 91, "lattice_thermal_diffusivity_mm2_per_s": 3.7, "isochoric_heat_capacity_MJ_per_m3_K": 1.83, "heat_carriers": {"median_free_path_nm": 84, "median_speed_km_per_s": 3.1, "median_lifetime_ps": 24, "percent_of_heat_capacity_that_carries_half_the_heat": 0.84}, "heat_carriers_along_the_best_direction": {"median_speed_km_per_s": 2.9, "median_lifetime_ps": 21, "percent_of_heat_capacity_that_carries_half_the_heat": 0.47}, "heat_carriers_along_the_worst_direction": {"median_speed_km_per_s": 1.7, "median_lifetime_ps": 63, "percent_of_heat_capacity_that_carries_half_the_heat": 0.08}, "frequency_below_which_heat_is_carried_cm-1": {"50%": 41, "90%": 83}, "percent_of_heat_by_frequency_cm-1": {"0 to 40": 48, "40 to 50": 9, "50 to 60": 14, "60 to 70": 12, "70 to 80": 4, "80 to 90": 7, "90 to 100": 1, "over 100": 4}, "percent_of_heat_by_branch": {"1": 25, "2": 31, "3": 40, "4": 1, "5": 1, "6": 0, "7 to 30": 3}, "modes_that_carry_the_most_heat": [{"branch": 3, "at": "q = (1/11, 0, 0)", "equivalent_wavevectors": 2, "frequency_cm-1": 34, "speed_km_per_s": 5.6, "lifetime_ps": 60, "percent_of_heat": 1.9}, {"branch": 3, "at": "q = (0, 1/11, 0)", "equivalent_wavevectors": 2, "frequency_cm-1": 33, "speed_km_per_s": 5.5, "lifetime_ps": 60, "percent_of_heat": 1.9}, {"branch": 3, "at": "q = (1/11, 0, 1/9)", "equivalent_wavevectors": 2, "frequency_cm-1": 34, "speed_km_per_s": 5.5, "lifetime_ps": 61, "percent_of_heat": 1.9}, {"branch": 3, "at": "q = (1/11, 1/11, 0)", "equivalent_wavevectors": 2, "frequency_cm-1": 34, "speed_km_per_s": 5.6, "lifetime_ps": 52, "percent_of_heat": 1.7}, {"branch": 3, "at": "q = (1/11, 1/11, 1/9)", "equivalent_wavevectors": 2, "frequency_cm-1": 35, "speed_km_per_s": 5.5, "lifetime_ps": 50, "percent_of_heat": 1.6}, {"branch": 3, "at": "q = (1/11, 1/11, −1/9)", "equivalent_wavevectors": 2, "frequency_cm-1": 36, "speed_km_per_s": 5.3, "lifetime_ps": 52, "percent_of_heat": 1.2}, {"branch": 3, "at": "q = (0, 1/11, −1/9)", "equivalent_wavevectors": 2, "frequency_cm-1": 34, "speed_km_per_s": 5.3, "lifetime_ps": 46, "percent_of_heat": 1.1}, {"branch": 3, "at": "q = (0, 1/11, 1/9)", "equivalent_wavevectors": 2, "frequency_cm-1": 34, "speed_km_per_s": 5.3, "lifetime_ps": 45, "percent_of_heat": 1.1}], "heat_capacity_weighted_anharmonic_linewidth_percent_of_frequency": 1.3, "cubic_forces_at_classical_thermal_displacements_percent_of_harmonic": 16, "four_phonon_percent_of_heat_carrying_phonons_scattering": 4, "tunnelling_percent_of_conductivity": 1}, "ground_state": {"method": "r²SCAN+rVV10", "program": "dft", "energy_above_hull_meV_per_atom": 5, "magnetic_order": "antiferromagnetic"}, "notes_on_the_results": {"notes": ["The direction of the lowest principal value lies 1° from the normal to a and b.", "The conductivity would be 4% higher without four-phonon scattering, and 2% lower in the relaxation-time approximation.", "Our own correction for the longest sound waves, which phono3py's mesh samples poorly, gives 11% of the conductivity.", "By the fitted force constants, the lowest optical mode at Γ is 92 cm⁻¹, with 74% of its kinetic energy on Se (27% on Se2 and 26% on Se1) and 15% on Ni; and the lowest mode of the waves that double the cell, at q = (0, 0, 1/2), is 22 cm⁻¹, moving the atoms mostly along a, with 46% of its kinetic energy on Se (16% on Se1 and 16% on Se3), 23% on Ni (12% on Ni1 and 12% on Ni2), 18% on S and 12% on P. Under 40 cm⁻¹ the fit can be off by tens of cm⁻¹, and can hide a weak instability. A mode can be low because its atoms are heavy, so these shares needn't show which atom is held most loosely.", "A separate calculation of its harmonic spectrum, by frozen waves, found no imaginary mode at its own wavevectors."]}, "run_times": {"this_property": ["Drawing of randomly displaced supercells: 1 s on 4 vCPUs (AMD EPYC).", "r²SCAN+rVV10 single point, 146 runs (spin-polarised): from 27 s (60 atoms, 6 k-points) to 4.7 min (100 atoms, 12 k-points) on 16 vCPUs (Intel Xeon), summing to 3.6 h.", "PBEsol+U single point (20 atoms, 24 k-points, spin-polarised): 48 s on 4 vCPUs (Intel Xeon).", "PBEsol+U relaxation, 2 runs (20 atoms, spin-polarised): 56 s (100 k-points, 2 steps) and 76 s (24 k-points, 9 steps) on 16 vCPUs (Intel Xeon).", "PBEsol+U single point with band energies, 3 runs (20 atoms, 100 k-points, spin-polarised): from 96 s (bands at 45 k-points) to 2.1 min (bands at 88 k-points) on 16 vCPUs (Intel Xeon), summing to 5.6 min.", "PBEsol+U DFPT permittivity and Born charges with their ground state (20 atoms, 40 k-points, further k-points of its own for the field's response, spin-polarised): 7.0 min on 16 vCPUs (Intel Xeon).", "phono3py and FourPhonon, phonon Boltzmann transport with three-phonon scattering and randomly sampled four-phonon processes, after a fit of force constants to given forces (10 atoms, 1,089 three-phonon q-points): 27 min on 16 vCPUs (AMD EPYC).", "Together these used 69 vCPU-hours."]}}